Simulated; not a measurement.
{"formula": "CaZnSi2O6", "space_group": "C2/c", "property": "point defect", "of": {"defect": "N on O's site", "site": ["O", "8f", 0.1499, 0.0186, 0.005]}, "method": {"name": "HSE06 supercell at one k-point, with the atoms held where r²SCAN left them after a search in PBEsol, and corrected for its size", "program": "VASP 6.6.1, with our DFT code for the band gap and the permittivities, and pydefect 0.10.1 for the correction", "known_error": "Only two deep acceptors' levels were checked, which were 0.06 and 0.13 eV deeper than measured."}, "notes": ["Charges from +1 to −1 were calculated, in a supercell of 80 atoms whose images lie 9.8 Å apart. There, at one mean-value k-point, away from Γ, VASP relaxed twelve defect structures with PBEsol, and then, with r²SCAN, the best at each charge that the defect held. A relaxation stops, often at its first step in the second functional, once it is predicted to gain under 4 meV more in the first or 8 meV in the second, and that gain is counted. One that runs out of steps may have up to 50 meV left. The size correction (after Kumagai and Oba) uses a static permittivity of 8.1 to 10.8 by axis. Of three sites it is on the one that is lowest at a charge of −1, by 0.72 and 1.09 eV in PBEsol. Its other charges were started only there, and on another site its levels may differ.", "Only the nearest neighbours are listed, so longer bonds may be left out.", "The remaining notes are on the crystal's structure and ground state.", "The gap in r²SCAN is typically 20 to 30% too narrow, by our tests."], "caution": "Some of these results are doubtful; see the notes after them.", "structure": {"cell": {"a": 9.815, "b": 8.95, "c": 5.256, "beta": 105.93}, "sites": [["Ca", "4e", 0, 0.2009, 0.25], ["Zn", "4e", 0, 0.5943, 0.25], ["Si", "8f", 0.2136, 0.0927, 0.7699], ["O", "8f", 0.1164, 0.4111, 0.1439], ["O", "8f", 0.1396, 0.2492, 0.6775], ["O", "8f", 0.1499, 0.0186, 0.005]], "relaxed_in": "r²SCAN", "starting_structure": "a measured one from the Crystallography Open Database"}, "values": {"host_band_gap_eV": 6.17, "stable_charges": [1, 0, -1], "transition_levels": [{"charges": "+1/0", "above_valence_band_eV": 0.66, "below_conduction_band_eV": 5.52}, {"charges": "0/-1", "above_valence_band_eV": 1.78, "below_conduction_band_eV": 4.39}]}, "ground_state": {"method": "r²SCAN", "program": "our DFT code", "energy_above_hull_meV_per_atom": 10, "magnetic_order": "none"}, "notes_on_the_results": {"notes": ["VASP then ran HSE06 on three of the defect's structures and on the perfect cell, with the atoms held. Those are the states that were stable in r²SCAN or might become so, and the hybrid hasn't tested any other charge. The valence-band top is the perfect cell's highest level, moved by r²SCAN's step from its k-point to the true top, and the gap of 6.2 eV is HSE06's by our DFT code.", "As the Fermi level rises through the gap, the defect's charge goes from +1 to 0, then −1. (+1/0) lies 0.66 eV above the valence-band top and 5.52 eV below the conduction-band bottom. (0/−1) lies 1.78 eV above the valence-band top and 4.39 eV below the conduction-band bottom.", "Counting from the valence-band top, the study from r²SCAN's energies, in the same gap, has (+1/0) at 0.40 eV; (0/−1) at 1.86 eV.", "At a charge of −1, it has 2 Si at 1.67 Å and 2 Ca at 2.50 Å, where O had 2 Si at 1.68 Å and 1 Ca at 2.60 Å. At a charge of 0, with one unpaired electron and 73% of the atoms' spin on one N, it has 2 Si at 1.74 Å, where O had 2 Si at 1.68 Å. At a charge of +1, it has 1 O at 1.65 Å and 2 Si at 1.71 to 1.78 Å, where O had 2 Si at 1.68 Å, and one O atom has moved 1.0 Å towards the defect's site.", "In the study in r²SCAN, the last hole at a charge of +1 is bound hardly more deeply, if at all, than one that traps itself in the perfect crystal, which gains 0.58 eV with its self-interaction avoided. So it may belong or pass to the host, and that charge may not be stable. HSE06 often makes so wide a gap too narrow, by a few tenths of an eV or, in the widest, by over 2 eV, so levels may lie further from one edge or both than is given, and one just inside the true gap may be missed."]}, "run_times": {"this_property": ["Our DFT code, r²SCAN single point (20 atoms, 45 k-points): 12 s on 4 vCPUs (AMD EPYC).", "Our DFT code, HSE06 single point with band energies (20 atoms, 30 k-points, bands at 2 k-points): 49 s on 16 vCPUs (AMD EPYC).", "Our DFT code, r²SCAN single point with band energies (20 atoms, 90 k-points, bands at 4 k-points): 29 s on 4 vCPUs (AMD EPYC).", "Our DFT code, r²SCAN DFPT Γ-point phonons, permittivity and Born charges with their ground state (20 atoms, 45 k-points, further k-points of its own for the field's response): 28 s on 16 vCPUs (AMD EPYC).", "pydefect, finite-size charge corrections, 13 runs: 2 to 3 s each on 4 vCPUs (AMD EPYC), summing to 36 s.", "Its runs, timed or not, include those on the perfect crystal, and the semilocal search for the defect's structures."]}}